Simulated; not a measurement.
{"formula": "AgCuVO4", "space_group": "Pnma", "property": "a calculation that gave no result", "of": {"calculation": "magnetocrystalline anisotropy", "settings": {"functional": "r2SCAN", "self-consistent": false}}, "method": {"name": "magnetocrystalline anisotropy, for the crystal as relaxed in r²SCAN+U (U = 3 eV on Cu and 1 eV on V)", "program": "dft"}, "notes": ["The remaining notes are on the crystal's structure and ground state.", "In our tests on ten oxides and oxychlorides of divalent Cu, the gap in r²SCAN with a U missed measured ones by 0.4 eV on average, and was from 1.0 too narrow to 0.4 too wide.", "r²SCAN+U can choose the wrong magnetic order, or give one to a crystal that really has none.", "Where Cu is beyond divalent, the gap and the moments can be false: r²SCAN with a U gave both to LaCuO₃, whose films are paramagnetic metals (Wang et al., arXiv:2504.07369, 2025)."], "structure": {"cell": {"a": 9.201, "b": 6.768, "c": 5.379}, "sites": [["Ag", "4c", 0.1388, 0.25, 0.482], ["Cu", "4a", 0, 0, 0], ["V", "4c", 0.311, 0.25, 0.9404], ["O", "4c", 0.1155, 0.25, 0.9232], ["O", "4c", 0.3716, 0.25, 0.2352], ["O", "8d", 0.1236, 0.5487, 0.2831]], "relaxed_in": "r²SCAN+U (U = 3 eV on Cu and 1 eV on V)", "starting_structure": "a calculated one from the Materials Project"}, "ground_state": {"method": "r²SCAN+U", "program": "dft", "energy_above_hull_meV_per_atom": 8, "magnetic_order": "antiferromagnetic"}, "notes_on_the_results": {"notes": ["The anisotropy is not settled, since the spins' response to spin–orbit coupling could not be solved in second variation. Self-consistent runs, which don't need that response, weren't made."]}, "run_times": {"this_calculation": ["r²SCAN single point with force-theorem magnetic anisotropy, stopped by an error (28 atoms, 32 k-points, spin-polarised): 54 s on 16 vCPUs (AMD EPYC).", "r²SCAN single point (28 atoms, 32 k-points, spin-polarised): 29 s on 16 vCPUs (AMD EPYC).", "pymatgen, Ewald sums of magnetic dipoles: 1 s on 4 vCPUs (AMD EPYC).", "Together these used 22 vCPU-minutes."]}}